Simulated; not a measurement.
{"formula": "RhSb3", "space_group": "Im-3", "property": "the elastic constants, and the bulk, shear and Young's moduli", "method": {"name": "small strains, starting from the crystal as relaxed in MS2", "program": "VASP 6.6.1", "run_in": "MS2", "as_run": ["VASP strained the relaxed crystal, in MS2."], "in_general": "The cell is strained slightly along each independent direction, its atoms are relaxed, and the elastic constants are read from the stresses, in the ground state's own method and magnetic order. The moduli are Hill's means for a dense polycrystal at 0 K. They say how a perfect crystal gives at first, and nothing of when it yields or breaks. Our DFT code, VASP or ABINIT gives the forces and stresses, and our own scripts fit the constants to them. Outside our DFT code they also relax the atoms, and they correct VASP's stress for its cutoff."}, "notes": ["VASP strained the relaxed crystal, in MS2."], "structure": {"cell": {"a": 9.27}, "sites": [["Rh", "8c", 0.25, 0.25, 0.25], ["Sb", "24g", 0, 0.155, 0.3399]], "relaxed_in": "MS2", "starting_structure": "a measured one from the Crystallography Open Database"}, "values": {"bulk_modulus_in_GPa": 100, "shear_modulus_in_GPa": 58, "Young's_modulus_in_GPa": 146}, "notes_on_the_results": {"notes": ["Elastic constants in GPa (atoms relaxed under strains of about 2%): C₁₁ = 195, C₁₂ = 52.2, C₄₄ = 50.3.", "A polycrystal, by Hill's mean: bulk modulus 99.9 GPa, shear modulus 58.0 GPa, Young's modulus 146 GPa, Poisson's ratio 0.26."]}, "run_times": {"this_calculation": ["The learned potential PET-OMat, finite-difference Hessian to precondition DFT's relaxation, 2 runs (16 atoms): 10 to 17 s each on 4 vCPUs (AMD EPYC).", "VASP, MS2 relaxation in a fixed cell for the elastic constants, 2 runs (16 atoms, 7×7×7 k-mesh): 45 min (4 steps) and 55 min (5 steps) on 32 vCPUs.", "Together these used 53 vCPU-hours."]}}